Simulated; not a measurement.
{"formula": "Cu3TeS4", "space_group": "Pmn2_1", "property": "optical response and colour of a metal", "method": {"name": "r²SCAN", "program": "dft", "known_error": "In our tests on 21 metals, its reflectance near 633 nm missed the measured one by 4 percentage points in the median, but by 19 to 28 in copper, TiN and AuAl₂, and in an earlier test by 38 in VN."}, "notes": ["The spectrum is that of independent particles, without local fields or spin–orbit coupling. The free electrons' damping isn't calculated, but taken as 0.1 eV. The transitions between bands are smeared by 0.1 eV, and their lifetimes, which would smooth peaks and dips, are left out.", "A reflectance is a flat surface's at normal incidence, and the colour is that of its mirror reflection in daylight. They and ε are means over polarisations. The film is free-standing and has that mean ε, and the sunlight is AM1.5G. The sphere is far smaller than the wavelength, and a value for a range is a mean over photon energy.", "r²SCAN puts the filled d bands of Cu too high, so any transitions from them begin too low, in a true metal by some tenths of an eV.", "The lowest plasmon is taken as the first energy at which ε₁ rises through zero with an ε₂ under 2, or under 5 if that zero is sharp. The strongest peak of energy loss can lie far higher. Over 8 eV ε₁ often grazes zero, so the plasmon can be many eV wide, and another zero could have counted. Its energy hasn't been tested against measurement."], "structure": {"cell": {"a": 7.532, "b": 6.486, "c": 6.48}, "sites": [["Cu", "2a", 0, 0.1762, 0], ["Cu", "4b", 0.2494, 0.6688, 0.0035], ["Te", "2a", 0, 0.8304, 0.5068], ["S", "2a", 0, 0.1942, 0.6497], ["S", "2a", 0, 0.841, 0.0829], ["S", "4b", 0.2269, 0.3516, 0.1549]], "relaxed_in": "r²SCAN", "starting_structure": "a calculated one from the Alexandria database"}, "values": {"unscreened_plasma_energy_of_free_electrons_eV": 1.89, "least_unscreened_plasma_energy_over_polarisations_eV": 1.6, "polarisation_of_plasmon_and_onset": "along c", "lowest_plasmon_eV": 8.22, "interband_onset_eV": null, "reflectance_percent": {"450 nm": 45, "550 nm": 44, "633 nm": 46, "650 nm": 46}, "permittivity_at_633_nm": {"ε1": 3.9, "ε2": 16}, "interband_ε2": {"0.5 eV": 13, "0.75 eV": 4.3, "1 eV": 6.2, "1.25 eV": 18, "1.5 eV": 14, "2 eV": 15, "3 eV": 6.6, "5 eV": 2.9}, "colour_CIELAB": {"L*": 72, "a*": 2, "b*": 0, "C*": 2}, "sunlight_absorbed_by_an_opaque_piece_percent": 58, "daylight_through_a_10_nm_film_percent": 34, "width_of_hyperbolic_range_eV": 0.0, "absorption_of_a_small_sphere_in_water_um2_per_um3": {"400 to 700 nm": 22, "700 to 1350 nm": 4.8}, "mean_interband_ε2_from_800_to_2500_nm": 10}, "ground_state": {"method": "r²SCAN", "program": "dft", "energy_above_hull_meV_per_atom": 75, "magnetic_order": "none"}, "notes_on_the_results": {"notes": ["The free electrons' plasma energy is 1.89 eV (1.6 along a, 1.9 along b and 2.1 along c). The plasmon is given for light polarised along c, where the crystal conducts best. That polarisation's ε₁ first rises through zero at 0.66 eV, but with an ε₂ of 7.6 that is too damped to count as a plasmon. The lowest zero that is sharp, or has little loss, is the plasmon at 8.22 eV.", "Up to 8 eV, the mean ε₂ of the transitions between bands has local peaks of 18 at 1.3 eV and 9.2 at 6.1 eV. For light polarised along c, the ε₂ of the transitions between bands is already over 1 at 0.3 eV, the lowest energy that is looked at, so no onset is given. A clear window, in which it stays under 1 just above the plasmon, is looked for only where the plasmon lies under 5 eV.", "At 633 nm, depending on the polarisation, it reflects 45% along a, 48% along b and 45% along c, a contrast of 2 points by the unrounded values.", "Between 0.5 and 5 eV, a small sphere of it in water absorbs with its most prominent peak at 3.28 eV, where its cross-section for each volume is 50 μm² per μm³ and ε is −1.1 + 4.5i for the polarisation that absorbs most. The sphere's plasmon needs ε₁ near −3.5 and a small ε₂.", "From 6.52 eV to 6.95 eV, ε₁ is negative for one polarisation and positive for another, and that is the widest of several such stretches. But to count as hyperbolic it has to be larger in size than ε₂ in both, and no such range is 0.05 eV wide. Within that stretch it comes nearest at 6.80 eV, where ε is −0.13 + 7.3i along a, −0.53 + 7.6i along b and 0.52 + 7.2i along c."]}, "run_times": {"this_property": ["r²SCAN single point with independent-particle optics (16 atoms, 200 k-points, 100-point k-mesh for the optics, 189 bands, k·p interpolation between the k-points): 61 s on 16 vCPUs (Intel Xeon)."]}}